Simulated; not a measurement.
{"material": "amorphous Ta₀.₇Ga₀.₃O₂.₂ on 4H-SiC", "family": "amorphous insulators on GaN and silicon carbide", "design": {"channel": "4H-SiC", "host": "Ta", "guest": "Ga", "share": 0.3, "nitrogen": 0}, "what": "one cell of amorphous Ta₀.₇Ga₀.₃O₂.₂", "formula": "Ga9Ta21O66", "method": "Quenched from the melt with the learned potential PET-MAD, which also gave the vibrations, and relaxed with its cell in r²SCAN (our DFT code). The gap with vibrations is from one snapshot, so its difference from the gap at rest is noisy. A gap is at Γ. It passes over one filled level for every 20 anions, and up to as many empty ones that are spread over fewer than ten atoms. The optical permittivity is from r²SCAN in VASP.", "check_against_measurements": {"summary": "Barriers for holes were compared with 18 photoemission values from three groups, mostly of simple oxides on GaN. A change of insulator within one group's values was 0.63 eV off, against 1.03 eV for predicting no change, but among the metal oxides alone it was hardly better than predicting no change. Barriers for electrons failed the same check (1.6 eV off, no better than no change), and oxynitrides, the interface's own dipole and the other properties are unchecked.", "properties": {"barrier for holes": {"bar": "missed, with an error in a change of 0.63 eV, where 0.5 was allowed and predicting no change gives 1.03", "least_change_taken_as_resolved": "0.65 eV"}}, "failed": {"barrier for electrons": "an error in a change of 1.63 eV, against a bar of 0.50 and 1.60 for predicting no change"}}, "known_limit": "Against 12 measured cases on GaN and SiC, ten of this method's conduction edges were within about 0.8 eV, as often high as low. MgO's was about 3 eV too low, and that of an oxide of Al and Ti 1.5 eV too high. So a change in the barrier for electrons between insulators was no better than predicting none.", "caveats": ["By our own rule, a cell is partly crystallised if its cations' strongest Bragg peak is over half a perfect crystal's. Glassy ones have 0.15 to 0.4 of it, and some lie between.", "The hybrid's gaps of these glasses can miss those of real films by about 2 eV either way. Silica's is 9.9 eV against a measured 8.9 (Afanas'ev and Stesmans, 2000), and MgO's barriers on GaN are 2.3 eV for holes and 0.1 for electrons, against a measured 1.2 and 2.8 (Supardan and colleagues, 2019)."], "quench_ps": 13.8, "partly_crystallised": false, "density_g_cm3": 6.415, "optical_permittivity_zz": 3.478, "gap_ev": {"r2scan": 4.068, "hse06": 5.17, "dielectric_dependent_pbe0": 6.296, "dielectric_dependent_pbe0_with_vibrations": 5.883}, "cations": {"Ga": {"anions_around": 4.444, "median_bond_angstrom": 1.884}, "Ta": {"anions_around": 5.429, "median_bond_angstrom": 1.947}}, "largest_force_left_ev_angstrom": 0.039, "structure_from_learned_potential": {"lattice_angstrom": [[11.265, 0.0, 0.0], [0.0, 11.265, 0.0], [0.0, 0.0, 11.265]], "sites_fractional": [["Ta", 0.7672, 0.8285, 0.8813], ["Ga", 0.3133, 0.1441, 0.277], ["O", 0.8962, 0.8856, 0.9577], ["Ga", 0.4359, 0.2255, 0.7352], ["O", 0.0585, 0.9168, 0.3769], ["O", 0.2948, 0.5723, 0.8739], ["O", 0.9076, 0.1219, 0.4305], ["Ta", 0.2971, 0.4154, 0.9175], ["O", 0.0964, 0.8529, 0.0829], ["O", 0.4468, 0.361, 0.8269], ["O", 0.5201, 0.3932, 0.2744], ["O", 0.2011, 0.0833, 0.1683], ["Ta", 0.1797, 0.2111, 0.0479], ["O", 0.5541, 0.5776, 0.8877], ["O", 0.6752, 0.7651, 0.0031], ["O", 0.3352, 0.0875, 0.7491], ["O", 0.4028, 0.4381, 0.0492], ["O", 0.496, 0.9068, 0.7114], ["O", 0.8946, 0.6979, 0.1714], ["O", 0.0096, 0.004, 0.7809], ["Ga", 0.3737, 0.4135, 0.207], ["O", 0.2362, 0.9278, 0.8921], ["Ta", 0.8887, 0.9825, 0.3475], ["O", 0.7764, 0.9304, 0.606], ["Ta", 0.9731, 0.6301, 0.8576], ["O", 0.058, 0.6027, 0.995], ["Ta", 0.9333, 0.1528, 0.8118], ["O", 0.4694, 0.1221, 0.2654], ["O", 0.4177, 0.6945, 0.6769], ["O", 0.3059, 0.2156, 0.9539], ["Ga", 0.1175, 0.95, 0.22], ["Ta", 0.0861, 0.3724, 0.6737], ["Ta", 0.397, 0.9503, 0.843], ["Ta", 0.763, 0.6142, 0.1161], ["O", 0.0164, 0.5219, 0.7409], ["O", 0.6767, 0.026, 0.0614], ["O", 0.1574, 0.6641, 0.2462], ["Ta", 0.1686, 0.5521, 0.4028], ["O", 0.3817, 0.2244, 0.5833], ["O", 0.7069, 0.3887, 0.8179], ["O", 0.4326, 0.7447, 0.4159], ["Ta", 0.6019, 0.0364, 0.2132], ["Ta", 0.6746, 0.3634, 0.2406], ["Ta", 0.8699, 0.4718, 0.4226], ["O", 0.2437, 0.1226, 0.4179], ["O", 0.0665, 0.1118, 0.9682], ["O", 0.8346, 0.599, 0.5139], ["Ta", 0.0724, 0.9195, 0.9155], ["O", 0.6274, 0.6667, 0.1854], ["O", 0.1599, 0.4585, 0.5386], ["O", 0.5811, 0.253, 0.9887], ["O", 0.2018, 0.704, 0.462], ["O", 0.1163, 0.207, 0.6211], ["Ta", 0.5966, 0.4192, 0.921], ["Ta", 0.3195, 0.735, 0.2871], ["O", 0.0631, 0.7722, 0.8365], ["O", 0.7968, 0.5011, 0.2596], ["O", 0.8466, 0.8223, 0.4091], ["O", 0.6892, 0.2089, 0.2065], ["O", 0.2222, 0.3705, 0.7614], ["O", 0.67, 0.1517, 0.5309], ["Ga", 0.1244, 0.8481, 0.5105], ["O", 0.8098, 0.1582, 0.9201], ["Ta", 0.6438, 0.1179, 0.9262], ["Ta", 0.6401, 0.0258, 0.6282], ["O", 0.481, 0.0378, 0.9459], ["O", 0.5213, 0.8974, 0.1813], ["O", 0.8299, 0.6116, 0.9498], ["O", 0.9267, 0.3622, 0.5426], ["O", 0.2266, 0.9461, 0.5871], ["O", 0.8351, 0.7343, 0.7578], ["O", 0.0181, 0.4985, 0.3481], ["O", 0.5453, 0.9505, 0.5122], ["O", 0.7202, 0.993, 0.3187], ["O", 0.7497, 0.3452, 0.4036], ["Ta", 0.8334, 0.7727, 0.5643], ["Ga", 0.82, 0.2225, 0.5227], ["Ga", 0.0516, 0.6979, 0.1273], ["O", 0.695, 0.9637, 0.8186], ["O", 0.9967, 0.7861, 0.589], ["O", 0.3101, 0.5174, 0.3235], ["O", 0.9984, 0.3032, 0.8056], ["O", 0.27, 0.2874, 0.2039], ["O", 0.9556, 0.0091, 0.2027], ["O", 0.6873, 0.4463, 0.0793], ["Ta", 0.4993, 0.7885, 0.5656], ["Ga", 0.5253, 0.7665, 0.0844], ["O", 0.5805, 0.1439, 0.7559], ["Ga", 0.4262, 0.6603, 0.8353], ["O", 0.4417, 0.798, 0.9272], ["Ta", 0.2508, 0.1159, 0.5809], ["O", 0.8461, 0.162, 0.6764], ["O", 0.1556, 0.3756, 0.0102], ["O", 0.392, 0.6914, 0.1495], ["O", 0.6497, 0.7312, 0.5734], ["O", 0.2688, 0.8859, 0.2707]]}, "structure_after_r2scan": {"lattice_angstrom": [[11.529, 0.133, -0.082], [0.133, 11.373, -0.242], [-0.082, -0.242, 10.834]], "sites_fractional": [["Ta", 0.7643, 0.862, 0.9054], ["Ga", 0.3237, 0.1297, 0.2748], ["O", 0.9042, 0.8936, 0.9783], ["Ga", 0.4298, 0.2295, 0.732], ["O", 0.0593, 0.9088, 0.3755], ["O", 0.3012, 0.5829, 0.8843], ["O", 0.9153, 0.1185, 0.4298], ["Ta", 0.2863, 0.4301, 0.9327], ["O", 0.1006, 0.8437, 0.0866], ["O", 0.4272, 0.3678, 0.8294], ["O", 0.5357, 0.3819, 0.2808], ["O", 0.1981, 0.0873, 0.164], ["Ta", 0.1729, 0.2378, 0.0705], ["O", 0.5426, 0.5896, 0.94], ["O", 0.6962, 0.7528, 0.9989], ["O", 0.3382, 0.0912, 0.7486], ["O", 0.4067, 0.4349, 0.0608], ["O", 0.4101, 0.8707, 0.6982], ["O", 0.904, 0.6783, 0.1632], ["O", 0.0076, 0.03, 0.82], ["Ga", 0.3874, 0.4058, 0.2234], ["O", 0.2276, 0.9461, 0.9122], ["Ta", 0.8956, 0.9789, 0.3418], ["O", 0.7977, 0.9396, 0.5748], ["Ta", 0.953, 0.6344, 0.8433], ["O", 0.0573, 0.6114, 0.9731], ["Ta", 0.9242, 0.1776, 0.8374], ["O", 0.4752, 0.0977, 0.2529], ["O", 0.4691, 0.6561, 0.6758], ["O", 0.2793, 0.233, 0.9528], ["Ga", 0.126, 0.9534, 0.2236], ["Ta", 0.076, 0.3777, 0.67], ["Ta", 0.3781, 0.9486, 0.8489], ["Ta", 0.7757, 0.594, 0.1062], ["O", 0.9992, 0.5345, 0.7159], ["O", 0.6846, 0.9993, 0.0312], ["O", 0.1675, 0.6571, 0.2424], ["Ta", 0.1763, 0.5531, 0.4074], ["O", 0.3644, 0.2302, 0.5807], ["O", 0.665, 0.3966, 0.8035], ["O", 0.433, 0.7488, 0.4225], ["Ta", 0.6099, 0.0181, 0.1962], ["Ta", 0.6829, 0.3459, 0.2315], ["Ta", 0.8827, 0.4671, 0.4089], ["O", 0.2526, 0.0944, 0.4147], ["O", 0.0329, 0.1995, 0.9921], ["O", 0.8342, 0.5964, 0.4975], ["Ta", 0.0673, 0.9065, 0.9195], ["O", 0.6431, 0.6479, 0.1815], ["O", 0.163, 0.4601, 0.5424], ["O", 0.5624, 0.2545, 0.987], ["O", 0.2027, 0.7058, 0.4718], ["O", 0.1153, 0.2152, 0.6173], ["Ta", 0.5735, 0.42, 0.9278], ["Ta", 0.3216, 0.7313, 0.2864], ["O", 0.0583, 0.7765, 0.8215], ["O", 0.8147, 0.4771, 0.2406], ["O", 0.8523, 0.8103, 0.3799], ["O", 0.6865, 0.1914, 0.1863], ["O", 0.196, 0.3878, 0.7827], ["O", 0.6813, 0.1632, 0.5118], ["Ga", 0.1144, 0.8444, 0.5203], ["O", 0.7891, 0.1772, 0.9283], ["Ta", 0.6305, 0.1225, 0.9169], ["Ta", 0.6728, 0.0454, 0.62], ["O", 0.4822, 0.0395, 0.9407], ["O", 0.5468, 0.8748, 0.168], ["O", 0.8333, 0.5699, 0.937], ["O", 0.9344, 0.3599, 0.5364], ["O", 0.1913, 0.9571, 0.6071], ["O", 0.8305, 0.7542, 0.7828], ["O", 0.0302, 0.4977, 0.3447], ["O", 0.5555, 0.9523, 0.5578], ["O", 0.7291, 0.989, 0.3079], ["O", 0.7684, 0.338, 0.3913], ["Ta", 0.8319, 0.7736, 0.5391], ["Ga", 0.831, 0.2261, 0.5237], ["Ga", 0.0577, 0.6893, 0.1238], ["O", 0.6936, 0.9752, 0.7971], ["O", 0.9888, 0.776, 0.5855], ["O", 0.3208, 0.5195, 0.3348], ["O", 0.971, 0.3245, 0.792], ["O", 0.286, 0.2827, 0.2269], ["O", 0.9639, 0.0108, 0.198], ["O", 0.6865, 0.4294, 0.0725], ["Ta", 0.5058, 0.7813, 0.5763], ["Ga", 0.5394, 0.732, 0.0734], ["O", 0.5779, 0.1545, 0.7468], ["Ga", 0.4309, 0.6585, 0.8374], ["O", 0.4442, 0.8027, 0.9258], ["Ta", 0.2439, 0.114, 0.5846], ["O", 0.8383, 0.1587, 0.6839], ["O", 0.1696, 0.4076, 0.056], ["O", 0.4028, 0.6865, 0.1517], ["O", 0.6637, 0.7455, 0.5703], ["O", 0.2733, 0.8818, 0.2656]]}, "run_times": ["r²SCAN and HSE06 on the channel's crystal in our DFT code (8 atoms): 8 s on 16 vCPUs (Intel Xeon).", "melt, quench and vibrations of the glass with PET-MAD, 6 runs (96 atoms): 1,334 to 1,470 s each on 4 vCPUs (AMD EPYC).", "r²SCAN relaxation of the glass in our DFT code, 6 runs (96 atoms): 262 to 1,346 s each on 16 vCPUs (Intel Xeon).", "levels of the glass in our DFT code, once with HSE06 and twice with dielectric-dependent PBE0, 6 runs (96 atoms): 199 to 404 s each on 16 vCPUs (AMD EPYC).", "melt and quench of the insulator on the channel with PET-MAD, 10 runs (276 atoms): 1,074 to 2,753 s each on 16 vCPUs (AMD EPYC).", "r²SCAN relaxation of the stack in our DFT code, 10 runs (372 atoms): 170 to 690 s each on 16 vCPUs (AMD EPYC, Intel Xeon)."]}